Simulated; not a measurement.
{"formula": "CsAuS3", "space_group": "C2/c", "property": "electric field gradients and quadrupole couplings", "method": {"name": "r²SCAN+rVV10", "program": "dft", "known_error": "These runs use's own PAW data, which differ from the ground state's."}, "notes": ["The gradients are for atoms at rest. Vzz is the tensor's principal value of largest size. A coupling is the size of eQVzz/h, for the isotope's tabulated quadrupole moment Q (Stone, IAEA, INDC(NDS)-0833, 2021). A site's number counts its element's sites in the structure's order.", "Spin–orbit coupling is left out, which can move the gradients at and beside Au. In our tests it moved some heavy elements' by next to nothing, and Bi's in Bi₂Se₃ by over half.", "The remaining notes are on the crystal's structure and ground state.", "The gap in r²SCAN+rVV10 is typically 20 to 30% too narrow, by our tests."], "values": {"sites": {"Cs": {"Vzz_1e21_V_per_m2": 3.73, "asymmetry": 0.02, "isotope": "133Cs", "quadrupole_coupling_size_MHz": 0.309, "highest_NQR_line_MHz": 0.066}, "Au": {"Vzz_1e21_V_per_m2": -56.0, "asymmetry": 0.15, "Vzz_axis": "towards a neighbouring S", "isotope": "197Au", "quadrupole_coupling_size_MHz": 741, "highest_NQR_line_MHz": 372}, "S1": {"Vzz_1e21_V_per_m2": -28.5, "asymmetry": 0.49, "isotope": "33S", "quadrupole_coupling_size_MHz": 47.8, "highest_NQR_line_MHz": 24.8}, "S2": {"Vzz_1e21_V_per_m2": 22.6, "asymmetry": 0.63, "isotope": "33S", "quadrupole_coupling_size_MHz": 37.9, "highest_NQR_line_MHz": 20.2}}}, "structure": {"cell": {"a": 6.199, "b": 13.442, "c": 7.346, "beta": 113.18}, "sites": [["Cs", "4e", 0, 0.1466, 0.25], ["Au", "4e", 0, 0.4197, 0.25], ["S", "4e", 0, 0.814, 0.25], ["S", "8f", 0.2289, 0.4072, 0.07]], "relaxed_in": "r²SCAN+rVV10", "starting_structure": "a calculated one, made by putting other elements into a structure from the Materials Project or the Crystallography Open Database and relaxing it with the learned potential PET-OMat"}, "ground_state": {"method": "r²SCAN+rVV10", "program": "dft", "energy_above_hull_meV_per_atom": 0, "magnetic_order": "none"}, "notes_on_the_results": {"notes": ["By Löwdin's projections in the DFT code, Au's d orbitals hold 9.62 electrons, and dxy + dx²−y² − (dxz + dyz)/2 − dz² is +0.26, with z along the axis of Vzz. These counts move charge from anions to cations, so they compare only between sites with like neighbours, and to about 0.03 electron. A positive imbalance makes Vzz more positive, but uneven p orbitals, which aren't counted, often outweigh it.", "The gradient at Au is less sure than the known error says. Those of linear gold(I) were 11 to 38% too small, and those of square-planar gold(III) up to 1.9 mm/s off, most of all where the measured one is near zero."]}, "run_times": {"this_property": ["r²SCAN+rVV10 single point with electric field gradients (10 atoms, 180 k-points): 26 s on 4 vCPUs (Intel Xeon).", "r²SCAN+rVV10 single point (10 atoms, 180 k-points): 8 s on 16 vCPUs (Intel Xeon).", "Together these used 3.9 vCPU-minutes."]}}